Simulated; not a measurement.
{"formula": "K2BaThTe4", "space_group": "P2/m", "property": "relaxed structure and formation energy", "method": {"name": "r²SCAN+rVV10", "program": "our DFT code"}, "notes": ["A learned potential took the relaxation's first steps, and DFT finished it. No distortion of lower symmetry was looked for, except any that an order of spins or orbitals brings, so the crystal may be unstable against one.", "The values with spin–orbit coupling rest on a further run, with no atom moved. All the others leave it out. In our tests on ThN and ThTe, the coupling raised the formation energy by 0.01 eV per atom in our DFT code, but by 0.06 and 0.03 in VASP.", "The hull is built from a list of measured and predicted phases of these elements, in the same method. Most of those were relaxed by a learned potential and then loosely by DFT, which in a few left the potential's cell as it was.", "In our tests the cohesive energies of Th to Cm missed by up to 1 eV per atom.", "A label such as K1 counts that element's sites, in the structure's order.", "The formation energy is relative to bcc K, bcc Ba, fcc Th and trigonal Te.", "Our list of phases has no other structure of this formula, so none was compared.", "Thorium has no stable isotope, so this crystal is radioactive.", "The gap in r²SCAN+rVV10 is typically 20 to 30% too narrow, by our tests.", "With spin–orbit coupling a gap in r²SCAN+rVV10 is usually too narrow, so it needn't be nearer the real one than the gap without."], "structure": {"cell": {"a": 8.385, "b": 4.743, "c": 8.489, "beta": 108.45}, "sites": [["K", "1a", 0, 0, 0], ["K", "1e", 0.5, 0.5, 0], ["Ba", "1f", 0, 0.5, 0.5], ["Th", "1g", 0.5, 0, 0.5], ["Te", "2m", 0.271, 0, 0.7258], ["Te", "2n", 0.2824, 0.5, 0.2815]], "relaxed_in": "r²SCAN+rVV10", "before_relaxation": {"source": "a calculated one from the Alexandria database", "space_group": "P2/m", "cell": {"a": 8.464, "b": 4.783, "c": 8.658, "beta": 108.31}, "sites": [["K", "1a", 0, 0, 0], ["K", "1e", 0.5, 0.5, 0], ["Ba", "1f", 0, 0.5, 0.5], ["Th", "1g", 0.5, 0, 0.5], ["Te", "2m", 0.2718, 0, 0.7219], ["Te", "2n", 0.2858, 0.5, 0.2863]]}}, "values": {"formation_energy_eV_per_atom": -1.606, "energy_above_hull_meV_per_atom": 26, "cohesive_energy_eV_per_atom": 4.16, "band_gap_eV": 1.67, "gap_is_direct": true, "least_direct_gap_eV": 1.67, "density_g_per_cm3": 4.97, "volume_Å3_per_atom": 40.04, "magnetic_order": "none", "formation_energy_with_spin_orbit_eV_per_atom": -1.601, "band_gap_with_spin_orbit_eV": 1.5, "least_direct_gap_with_spin_orbit_eV": 1.5, "dimensions_of_bonding": 3, "is_polar": false, "nearest_neighbours_Å": {"Th–Te": 3.11, "Ba–Te": 3.42, "K–Te": 3.43}, "neighbours": {"K1": "6 Te (4 at 3.66 and 2 at 3.73 Å) [KTe₆ octahedron, angles 81 to 99°]", "K2": "6 Te (2 at 3.43 and 4 at 3.45 Å) [KTe₆ octahedron, angles 81 to 99°]", "Ba": "6 Te (4 at 3.42 and 2 at 3.44 Å) [BaTe₆ octahedron, angles 82 to 98°]", "Th": "6 Te (2 at 3.11 and 4 at 3.20 Å) [ThTe₆ octahedron, angles 84 to 96°]", "Te1": "1 Th at 3.11 Å, 2 Ba at 3.42 Å and 3 K (2 at 3.45 and 1 at 3.73 Å)", "Te2": "2 Th at 3.20 Å, 3 K (1 at 3.43 and 2 at 3.66 Å) and 1 Ba at 3.44 Å"}, "lowest_mixture_of_other_formulas": [{"formula": "K2ThTe3", "space_group": "C2/m", "share_of_atoms": 0.75, "formation_energy_eV_per_atom": -1.471, "structure_is_by_analogy": true}, {"formula": "BaTe", "space_group": "Fm-3m", "share_of_atoms": 0.25, "formation_energy_eV_per_atom": -2.114, "structure_is_from": "the Materials Project"}], "energy_above_that_mixture_meV_per_atom": 26}, "notes_on_the_results": {"notes": ["Through its 6 Te, Ba shares edges with 2 Ba and 4 Th. Through its 6 Te, Th shares edges with 4 Ba and 2 Th. That count leaves out K.", "No moments survive from a start with parallel spins.", "The band gap is direct, at Γ."], "on_the_method": {"known_error": "On compounds with a large volume per atom in our tests, it missed measured formation enthalpies by 0.06 eV per atom and volumes by 1.7% on average. Its competing phases and elements may have used any of our builds. Put on one zero, their energies agreed within 0.13 meV per atom in nine of ten, but about one magnetic run in fifty ended in another state."}}, "run_times": {"relaxation_and_ground_state": ["The learned potential PET-MAD, first guess at the structure, which DFT may not use (8 atoms): 11 s on 4 vCPUs (AMD EPYC).", "Our DFT code, r²SCAN+rVV10 single point, 2 runs (8 atoms): 10 s (24 k-points) and 24 s (32 k-points, spin-polarised) on 4 vCPUs (Intel Xeon).", "Our DFT code, r²SCAN+rVV10 relaxation (8 atoms, 32 k-points, 6 steps): 35 s on 4 vCPUs (Intel Xeon).", "Our DFT code, r²SCAN+rVV10 relaxation (8 atoms, 120 k-points, 2 steps): 15 s on 16 vCPUs (Intel Xeon).", "Our DFT code, r²SCAN+rVV10 single point with band energies (8 atoms, 32 k-points, bands at 88 k-points): 14 s on 16 vCPUs (Intel Xeon).", "Our DFT code, r²SCAN+rVV10 single point with band energies (8 atoms, 32 k-points, bands at 11 k-points): 16 s on 4 vCPUs (Intel Xeon).", "Our DFT code, r²SCAN+rVV10+SOC single point with band energies, 2 runs (8 atoms, 24 k-points): 13 s (bands at 10 k-points) and 18 s (with a search for the band edges over many further k-points) on 16 vCPUs (Intel Xeon).", "Together these used 22 vCPU-minutes."]}}